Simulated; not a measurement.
{"material": "amorphous Zr₉₀Ge₅Te₅ oxide", "nominal_atomic_percent": {"Ge": 1.67, "O": 66.67, "Te": 1.67, "Zr": 30.0}, "how_its_cells_were_made": "The learned potential PET-MAD-S 1.6 cooled 6 melts of about 100 atoms (starting temperature 3800 to 4100 K) at 83 to 90 K/ps, with its pressure corrected to DFT's, to 45% of their starting temperature, and then to 300 K in a few ps. VASP, in r²SCAN+rVV10 without spin, then relaxed each glass's atoms and volume at 0 K. Springs kept the hot anions from pairing. So fast a quench leaves more disorder than a real glass has, and the composition may really crystallise or unmix.", "cell": "Number 2 of 6. One cell's values scatter about the glass's.", "atoms_in_the_cell": {"Ge": 1, "O": 66, "Te": 2, "Zr": 30}, "structure": {"method": "A learned potential's quench, last relaxed in r²SCAN+rVV10 by our DFT code.", "cubic_cell_side_angstrom": 10.886, "positions_angstrom": {"Ge": [[2.27, 3.24, 3.0]], "O": [[7.63, 4.39, 3.13], [2.26, 10.71, 7.81], [10.18, 8.94, 0.79], [0.57, 7.59, 3.71], [10.09, 6.57, 1.8], [2.71, 0.12, 1.74], [1.54, 7.91, 6.5], [10.02, 2.01, 5.17], [9.08, 5.66, 10.52], [4.11, 5.55, 0.09], [1.11, 2.67, 7.17], [2.68, 6.15, 3.56], [8.75, 8.24, 9.64], [7.69, 0.56, 6.58], [0.47, 10.02, 2.58], [7.27, 6.19, 8.34], [5.59, 1.67, 2.02], [3.81, 2.95, 0.52], [4.46, 9.54, 6.84], [10.4, 0.68, 8.03], [3.24, 9.52, 10.71], [2.74, 4.52, 8.51], [5.77, 10.05, 1.34], [8.19, 3.7, 5.63], [1.59, 6.17, 10.24], [6.9, 4.39, 0.39], [10.02, 4.73, 4.3], [0.94, 2.09, 2.48], [9.78, 3.9, 1.84], [3.18, 7.81, 8.76], [4.27, 7.93, 1.67], [1.06, 5.1, 6.63], [5.25, 1.14, 5.83], [5.51, 3.71, 5.21], [2.89, 9.8, 4.21], [9.22, 9.89, 4.41], [0.65, 8.9, 9.71], [0.2, 0.51, 10.57], [0.87, 10.78, 5.46], [5.45, 10.88, 9.85], [7.2, 1.72, 4.06], [6.99, 7.35, 0.86], [6.21, 6.23, 5.69], [3.04, 1.01, 9.79], [5.62, 8.33, 9.3], [8.05, 7.12, 3.36], [8.85, 2.62, 10.31], [3.5, 5.69, 6.28], [1.59, 3.98, 4.44], [6.6, 3.26, 8.23], [6.98, 8.46, 6.96], [3.07, 1.79, 3.94], [10.65, 6.73, 8.51], [8.18, 10.71, 10.31], [6.28, 9.93, 3.97], [8.99, 1.35, 2.13], [1.76, 7.89, 1.24], [9.23, 6.23, 6.15], [9.44, 3.99, 8.0], [4.62, 7.73, 4.18], [0.9, 2.97, 10.21], [7.97, 9.37, 2.01], [4.06, 3.88, 3.09], [9.57, 9.31, 7.33], [1.75, 4.48, 1.73], [5.69, 5.88, 2.65]], "Te": [[2.63, 3.94, 6.62], [5.76, 7.12, 7.67]], "Zr": [[7.9, 5.65, 4.81], [10.52, 7.18, 10.62], [6.8, 2.5, 6.48], [8.96, 2.91, 3.55], [6.2, 10.19, 5.91], [7.25, 0.29, 2.5], [2.4, 4.23, 10.58], [9.77, 8.62, 2.83], [10.24, 2.33, 0.69], [1.24, 1.41, 8.78], [9.74, 0.06, 6.01], [1.54, 0.43, 3.59], [3.94, 10.01, 8.88], [6.1, 8.11, 2.63], [8.04, 4.16, 9.39], [2.39, 9.57, 6.18], [2.78, 8.06, 3.11], [4.52, 5.68, 4.46], [10.3, 3.84, 6.29], [1.71, 6.6, 7.98], [8.96, 7.45, 7.69], [5.17, 4.38, 1.3], [3.28, 7.44, 10.81], [8.15, 5.7, 1.51], [1.25, 9.88, 0.63], [6.95, 9.23, 10.66], [4.27, 0.72, 0.57], [9.81, 10.09, 9.37], [0.59, 5.64, 3.21], [5.08, 2.18, 4.01]]}}, "density": {"method": "The volume that VASP's r²SCAN+rVV10 gave after the learned potential's quench.", "known_error": "It was 4% from the measured density (root mean square) in 45 oxide glasses and dense films.", "g_per_cm3": 5.3}, "thermal_conductivity": {"method": "Calculated by the harmonic theory of Allen and Feldman, in r²SCAN+rVV10 without spin, by our plane-wave PAW DFT code. That relaxed the cell's atoms again at its volume, to 0.003 eV/Å, and found its force constants by perturbation theory, at 500 eV and Γ. They were interpolated to 4×4×4 wavevectors, with the long-ranged forces of the Born charges. A mode's diffusivity sums its couplings to the others by the heat flux, and we gave that sum's delta function a Gaussian's standard deviation of 1.1 meV, which is four spacings of the lower half of the modes. The modes have Bose–Einstein statistics, and the structure is frozen at every temperature. Anharmonicity, the long free paths of sound waves, any electrons' heat and a film's interfaces are left out.", "known_error": "It usually reads low, and it failed its check on films. For about 55 bulk oxide glasses at room temperature, it gave a median 0.8 of the measured value, and 0.65 to 1.1 for eight in ten. About a quarter of those were measured as diffusivities, which we multiplied by our own heat capacities. For 19 oxide and nitride films the median was 0.8 too, but that range was 0.5 to 1.6, and it predicted the changes between one laboratory's films no better than assuming none. In–Zn and In–Ga–Zn oxides read 0.45 to 0.75, and no oxide of Hf or Zr could be checked. Other temperatures are nearly unchecked, and the cold values can be much lower still, as Si₃N₄'s was at 100 K.", "at_300_k_w_per_m_k": 0.925, "along_x_y_and_z_at_300_k_w_per_m_k": [0.86, 0.92, 0.997], "by_temperature_w_per_m_k": {"100 K": 0.451, "150 K": 0.636, "200 K": 0.768, "250 K": 0.861, "300 K": 0.925, "400 K": 1.01, "500 K": 1.05, "600 K": 1.08}}, "dielectric_response": {"method": "Perturbation theory in r²SCAN+rVV10 by our DFT code, on a shifted 2×2×2 mesh, with the ions' part from the harmonic modes at Γ. One soft mode can dominate that part in a cell.", "known_error": "These weren't themselves checked against measurements. In 356 oxide cells both constants were a median 2% above those of a method in VASP, whose static constant erred by about 25% against measured oxides. That one was 1.6 to 1.8 times too high for five of nine films with much La or Zr, and only 0.4 to 0.6 of the four highest measured constants, those of Nb₂O₅, SrTa₂O₆, LaLuO₃ and a bismuth borate.", "electronic_dielectric_constant": 4.53, "static_dielectric_constant": 20.5, "mean_born_charges_e": {"Ge": 3.86, "O": -2.52, "Te": 4.56, "Zr": 5.1}}, "run_times": ["r²SCAN+rVV10 relaxation, perturbation theory with a field and Allen–Feldman sums in our DFT code (99 atoms): 552 s on 16 vCPUs (AMD EPYC)."]}